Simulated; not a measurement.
{"formula": "RbNaScCl5", "space_group": "C2/c", "property": "spin–orbit splittings at the band edges", "method": {"name": "r²SCAN with spin–orbit coupling", "program": "dft", "known_error": "In our tests on 11 semiconductors with no atom heavier than tellurium, r²SCAN's split-off energies were typically 5% under the measured ones (in Carrier and Wei, arXiv:cond-mat/0403409), while its gaps are usually too narrow, and its spin splittings have had only one test against measurement (Sakano et al., arXiv:1205.3005)."}, "notes": ["The bands, and so the gap, were made self-consistent with spin–orbit coupling, with no atom moved.", "The crystal has an inversion, which with time reversal keeps every level twofold, so no band's spins are split.", "Coordinates of k are in the reciprocal axes of the conventional cell.", "The remaining notes are on the crystal's structure and ground state.", "The gap of a halide in r²SCAN+rVV10 is typically 25 to 35% too narrow, by our tests."], "values": {"r²SCAN_gap_without_the_coupling_eV": 4.08, "r²SCAN_gap_with_the_coupling_eV": 4.08, "valence_top_at": "zone-boundary point k = (0.5, 0.5, −0.5)", "conduction_bottom_at": "Γ", "valence_spin_splitting_meV": 0, "valence_spin_splitting_coefficient_α_eV_Å": 0, "conduction_spin_splitting_meV": 0, "conduction_spin_splitting_coefficient_α_eV_Å": 0}, "structure": {"cell": {"a": 8.116, "b": 12.281, "c": 9.444, "beta": 104.97}, "sites": [["Rb", "4e", 0, 0.3441, 0.25], ["Na", "4e", 0, 0.6713, 0.25], ["Sc", "4a", 0, 0, 0], ["Cl", "4e", 0, 0.0716, 0.25], ["Cl", "8f", 0.0992, 0.1836, 0.5867], ["Cl", "8f", 0.1977, 0.444, 0.9663]], "relaxed_in": "r²SCAN+rVV10", "starting_structure": "a calculated one from the Alexandria database"}, "ground_state": {"method": "r²SCAN+rVV10", "program": "dft", "energy_above_hull_meV_per_atom": 58, "magnetic_order": "none"}, "notes_on_the_results": {"notes": ["Without the coupling, neither edge is a threefold level that lies clear of the other bands, so no split-off energy is given."]}, "run_times": {"this_property": ["r²SCAN single point (16 atoms, 3×3×3 k-mesh): 11 s on 4 vCPUs (Intel Xeon).", "r²SCAN single point (16 atoms, 100 k-points): 9 s on 16 vCPUs (Intel Xeon).", "r²SCAN single point with band energies, 2 runs (16 atoms, 3×3×3 k-mesh): 14 s (bands at 56 k-points) and 19 s (bands at 49 k-points) on 16 vCPUs (Intel Xeon).", "r²SCAN+SOC single point with band energies (16 atoms, 3×3×3 k-mesh, with a search for the band edges over many further k-points): 20 s on 16 vCPUs (Intel Xeon).", "Together these used 17 vCPU-minutes."]}}